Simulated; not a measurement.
{"formula": "Cu3AuIn", "space_group": "Imma", "property": "Mössbauer parameters", "of": {"nucleus": "197Au"}, "method": {"name": "r²SCAN", "program": "dft", "known_error": "Those of linear gold(I) were 11 to 38% too small, and those of square-planar gold(III) up to 1.9 mm/s off, most of all where the measured one is near zero."}, "notes": ["Spin–orbit coupling is left out, which can move the gradients at and beside Au and In. In our tests it moved some heavy elements' by next to nothing, and Bi's in Bi₂Se₃ by over half."], "structure": {"cell": {"a": 4.084, "b": 5.59, "c": 12.84}, "sites": [["Cu", "4a", 0, 0, 0], ["Cu", "8h", 0, 0.0176, 0.1966], ["Au", "4e", 0, 0.25, 0.3921], ["In", "4e", 0, 0.25, 0.6154]], "relaxed_in": "r²SCAN", "starting_structure": "a calculated one from the Alexandria database"}, "values": {"sites": {"Au": {"isomer_shift_mm_per_s": null, "quadrupole_splitting_mm_per_s": -0.86, "Vzz_1e21_V_per_m2": -7.82, "asymmetry": 0.43, "Vzz_axis": "along a"}}}, "ground_state": {"method": "r²SCAN", "program": "dft", "energy_above_hull_meV_per_atom": 74, "magnetic_order": "none"}, "notes_on_the_results": {"notes": ["The parameters are for atoms at rest. Velocities are for the γ ray of 77.3 keV. The splitting has the sign of eQVzz, for the ground level's tabulated quadrupole moment Q of +547 mb (Stone, IAEA, INDC(NDS)-0833, 2021).", "At Au the isomer shift comes out as +1.95 mm/s.", "By Löwdin's projections in the DFT code, Au's d orbitals hold 9.69 electrons, and dxy + dx²−y² − (dxz + dyz)/2 − dz² is −0.03, with z along the axis of Vzz. These counts move charge from anions to cations, so they compare only between sites with like neighbours, and to about 0.03 electron. A positive imbalance makes Vzz more positive, but uneven p orbitals, which aren't counted, often outweigh it.", "The isomer shift is against a source in Pt, from the density at the nucleus by a straight line that is fitted to the measured shifts of 12 sites. It misses those by nearly a fifth of their range, so the shift isn't given as a value.", "The remaining notes are on the crystal's structure and ground state.", "The crystal's relaxation began in space group C2/m with 10 atoms in the primitive cell, and ended within 0.03 Å of the higher symmetry of space group Imma."]}, "run_times": {"this_property": ["r²SCAN single point with electric field gradients (10 atoms, 3,000 k-points): 30 s on 16 vCPUs (Intel Xeon).", "r²SCAN single point with electric field gradients on a coarser k-mesh as a check (10 atoms, 1,296 k-points): 1.9 min on 4 vCPUs (Intel Xeon).", "r²SCAN single point (10 atoms, 576 k-points): 58 s on 4 vCPUs (Intel Xeon).", "Together these used 19 vCPU-minutes."]}}